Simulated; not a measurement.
{"formula": "Y5ScAl4", "space_group": "P4/mmm", "property": "optical response and colour of a metal", "method": {"name": "r²SCAN", "program": "dft", "known_error": "In our tests on 21 metals, its reflectance near 633 nm missed the measured one by 4 percentage points in the median, but by 19 to 28 in copper, TiN and AuAl₂, and in an earlier test by 38 in VN."}, "notes": ["The spectrum is that of independent particles, without local fields or spin–orbit coupling. The free electrons' damping isn't calculated, but taken as 0.1 eV. The transitions between bands are smeared by 0.1 eV, and their lifetimes, which would smooth peaks and dips, are left out.", "A reflectance is a flat surface's at normal incidence, and the colour is that of its mirror reflection in daylight. They and ε are means over polarisations. The film is free-standing and has that mean ε, and the sunlight is AM1.5G. The sphere is far smaller than the wavelength, and a value for a range is a mean over photon energy.", "These are the figures of the magnetic order that is given, and can change much with that order. The plasma energy and colour can be far off if the moments are false.", "The lowest plasmon is taken as the first energy at which ε₁ rises through zero with an ε₂ under 2, or under 5 if that zero is sharp. The strongest peak of energy loss can lie far higher. Over 8 eV ε₁ often grazes zero, so the plasmon can be many eV wide, and another zero could have counted. Its energy hasn't been tested against measurement.", "The remaining notes are on the crystal's structure and ground state.", "r²SCAN can give a metal moments that are too large, or that the real one lacks, and can choose the wrong order."], "caution": "The crystal's structure or ground state is in some doubt; see the notes after the results.", "values": {"unscreened_plasma_energy_of_free_electrons_eV": 2.71, "least_unscreened_plasma_energy_over_polarisations_eV": 1.83, "polarisation_of_plasmon_and_onset": "across c", "lowest_plasmon_eV": 13.25, "interband_onset_eV": null, "reflectance_percent": {"450 nm": 57, "550 nm": 57, "633 nm": 59, "650 nm": 60}, "permittivity_at_633_nm": {"ε1": -1.9, "ε2": 26}, "interband_ε2": {"0.5 eV": 24, "0.75 eV": 19, "1 eV": 22, "1.25 eV": 29, "1.5 eV": 36, "2 eV": 25, "3 eV": 15, "5 eV": 4.2}, "plasmonic_quality_−ε1/ε2_at_633_nm": 0.07, "colour_CIELAB": {"L*": 80, "a*": 1, "b*": 1, "C*": 1}, "sunlight_absorbed_by_an_opaque_piece_percent": 43, "daylight_through_a_10_nm_film_percent": 19, "width_of_hyperbolic_range_eV": 0.0, "absorption_of_a_small_sphere_in_water_um2_per_um3": {"400 to 700 nm": 13, "700 to 1350 nm": 3.3}, "mean_interband_ε2_from_800_to_2500_nm": 25}, "structure": {"cell": {"a": 3.611, "c": 18.934}, "sites": [["Y", "1a", 0, 0, 0], ["Y", "2g", 0, 0, 0.1897], ["Y", "2g", 0, 0, 0.3798], ["Sc", "1d", 0.5, 0.5, 0.5], ["Al", "2h", 0.5, 0.5, 0.0949], ["Al", "2h", 0.5, 0.5, 0.2858]], "relaxed_in": "r²SCAN", "starting_structure": "a calculated one from the Alexandria database"}, "ground_state": {"method": "r²SCAN", "program": "dft", "energy_above_hull_meV_per_atom": 58, "magnetic_order": "ferromagnetic", "kind_of_order_is_decided_in_this_method": false}, "notes_on_the_results": {"notes": ["The free electrons' plasma energy is 2.71 eV (3.1 across c and 1.8 along c). The plasmon is given for light polarised across c, where the crystal conducts best. That polarisation's ε₁ first rises through zero at 0.52 eV, but with an ε₂ of 26 that is too damped to count as a plasmon. The lowest zero that is sharp, or has little loss, is the plasmon at 13.25 eV.", "Up to 8 eV, the mean ε₂ of the transitions between bands has local peaks of 36 at 1.5 eV and 5.7 at 6.7 eV. For light polarised across c, the ε₂ of the transitions between bands is already over 1 at 0.3 eV, the lowest energy that is looked at, so no onset is given. A clear window, in which it stays under 1 just above the plasmon, is looked for only where the plasmon lies under 5 eV.", "At 633 nm, by axis, ε is −3.0 + 26i across c and 0.20 + 28i along c.", "The absorption of a small sphere of it in water has no strong, clear peak between 0.5 and 5 eV, but rises to 124 μm² per μm³ by 5 eV. The sphere's plasmon needs ε₁ near −3.5 and a small ε₂.", "From 1.80 eV to 1.97 eV, ε₁ is negative for one polarisation and positive for another, and that is the widest of several such stretches. But to count as hyperbolic it has to be larger in size than ε₂ in both, and no such range is 0.05 eV wide. Within that stretch it comes nearest at 1.87 eV, where ε is −1.8 + 29i across c and 1.6 + 29i along c.", "The remaining notes are on the crystal's structure and ground state.", "The magnetic order is undecided, since the lowest states are too close to rank with confidence."]}, "run_times": {"this_property": ["r²SCAN single point with independent-particle optics (10 atoms, 392 k-points, 143 bands, k·p interpolation between the k-points, spin-polarised): 74 s on 16 vCPUs (AMD EPYC)."]}}